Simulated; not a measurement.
{"formula": "TiPtCuAu", "space_group": "I-4m2", "property": "Bader charges", "method": {"name": "r²SCAN, with Bader's analysis of the density", "program": "our DFT code", "known_error": "In our tests on over 100 crystals, our DFT code's and VASP's mean charges of an element differed by 0.01 e in the median, and by about 0.3 e at most, in perchlorates, where our DFT code's match a calculation with all the electrons."}, "notes": ["A Bader charge is not an oxidation state: in a salt it's usually smaller, and in an alloy it also counts how the atoms share the space.", "Our own script averages the atoms' charges, and gives any maximum of the density on a bond between two like atoms of a non-metal or metalloid to those atoms.", "Electrons between the atoms, as in an electride, count as an atom's unless the density has a maximum there.", "The values leave out spin–orbit coupling."], "values": {"mean_charges_e": {"Ti": 1.59, "Pt": -0.94, "Cu": 0.09, "Au": -0.74}, "mean_basin_volumes_Å3": {"Ti": 9.4, "Pt": 19.4, "Cu": 11.7, "Au": 18.7}}, "structure": {"cell": {"a": 3.929, "c": 7.66}, "sites": [["Ti", "2a", 0, 0, 0], ["Pt", "2c", 0, 0.5, 0.25], ["Cu", "2b", 0, 0, 0.5], ["Au", "2d", 0, 0.5, 0.75]], "relaxed_in": "r²SCAN", "starting_structure": "a calculated one from the Alexandria database"}, "ground_state": {"method": "r²SCAN", "program": "our DFT code", "energy_above_hull_meV_per_atom": 82, "magnetic_order": "none"}, "notes_on_the_results": {"notes": ["The remaining notes are on the crystal's structure and ground state.", "Spin–orbit coupling takes the ground state's density of states at the Fermi level from 0.40 to 0.13 per eV per atom."]}, "run_times": {"this_property": ["Our DFT code, r²SCAN single point with Bader charges (4 atoms, 3,456 k-points): 26 s on 4 vCPUs (AMD EPYC)."]}}